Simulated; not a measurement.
{"formula": "Ba2AgP", "space_group": "R3m", "property": "Bader charges", "method": {"name": "r²SCAN+rVV10, with Bader's analysis of the density", "program": "our DFT code", "known_error": "In our tests on over 100 crystals, our DFT code's and VASP's mean charges of an element differed by 0.01 e in the median, and by about 0.3 e at most, in perchlorates, where our DFT code's match a calculation with all the electrons."}, "notes": ["A Bader charge is not an oxidation state: in a salt it's usually smaller, and in an alloy it also counts how the atoms share the space.", "Our own script averages the atoms' charges, and gives any maximum of the density on a bond between two like atoms of a non-metal or metalloid to those atoms."], "caution": "The crystal's structure or ground state is in some doubt; see the notes after the results.", "structure": {"cell": {"a": 4.633, "c": 24.242}, "sites": [["Ba", "3a", 0, 0, 0], ["Ba", "3a", 0, 0, 0.1932], ["Ag", "3a", 0, 0, 0.4318], ["P", "3a", 0, 0, 0.5958]], "relaxed_in": "r²SCAN+rVV10", "starting_structure": "a calculated one from the Alexandria database"}, "values": {"mean_charges_e": {"Ba": 1.29, "Ag": -0.78, "P": -1.8}, "mean_basin_volumes_Å3": {"Ba": 31.2, "Ag": 46.4, "P": 41.4}}, "ground_state": {"method": "r²SCAN+rVV10", "program": "our DFT code", "energy_above_hull_meV_per_atom": 136, "magnetic_order": "none"}, "notes_on_the_results": {"notes": ["The remaining notes are on the crystal's structure and ground state.", "At its size, the gap in r²SCAN+rVV10 is typically 20 to 40% too narrow, by our tests, and can be under half the real one."]}, "run_times": {"this_property": ["Our DFT code, r²SCAN+rVV10 single point with Bader charges (4 atoms, 256 k-points): 14 s on 4 vCPUs (AMD EPYC)."]}}